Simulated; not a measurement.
{"formula": "Fe2VSn", "space_group": "Fm-3m", "property": "relaxed structure and ground state", "method": {"name": "r²SCANh", "program": "dft", "in_general": "The crystal is relaxed with density functional theory in a plane-wave PAW code, using r²SCANh, a hybrid of r²SCAN with a tenth of exact exchange, with spin. DFT starts from a learned potential's guess (PET-MAD or PET-OMat) where that lies near the starting structure, and from the starting structure too where the guess goes far. A few collinear magnetic orders are tried wherever a moment survives, and the relaxation keeps the starting symmetry unless such an order lowers it. All this is at 0 K, for perfectly ordered crystals, without zero-point energy, spin–orbit coupling, a Hubbard U or long-range dispersion forces. Here r²SCAN relaxes each crystal first and searches its magnetic orders. r²SCANh then relaxes it again on a coarser k-mesh, and its energy is corrected to the usual mesh by the change that r²SCAN shows between the two. That leaves an error of about 2 meV per atom in an insulator, and up to 20 in a metal. Where both functionals give a crystal no moments and a gap of over 0.15 eV, and r²SCAN shows that the coarser mesh displaces its structure, that is corrected in the same way.", "caveats": ["In a magnetic alloy or element, r²SCANh has several states of the d orbitals, and one of lower symmetry may lie below this one. In our tests in HSE06 one did in four of eight such metals, by 0.04 to 0.21 eV per atom."]}, "notes": ["In a magnetic alloy or element, r²SCANh has several states of the d orbitals, and one of lower symmetry may lie below this one. In our tests in HSE06 one did in four of eight such metals, by 0.04 to 0.21 eV per atom.", "r²SCANh began from r²SCAN's result, and ran on a coarser k-mesh. Its energy is corrected to the usual mesh by the change that r²SCAN shows between the two, which in a metal leaves it uncertain by 5 to 20 meV per atom."], "structure": {"cell": {"a": 6.074}, "sites": [["Fe", "8c", 0.25, 0.25, 0.25], ["V", "4a", 0, 0, 0], ["Sn", "4b", 0.5, 0.5, 0.5]], "relaxed_in": "r²SCANh", "starting_structure": "a measured one from the Crystallography Open Database", "before_relaxation": {"space_group": "Fm-3m", "cell": {"a": 5.959}, "sites": [["Fe", "8c", 0.25, 0.25, 0.25], ["V", "4a", 0, 0, 0], ["Sn", "4b", 0.5, 0.5, 0.5]]}}, "values": {"volume_Å3_per_atom": 14.01, "density_g_per_cm3": 8.34, "band_gap_eV": 0.0, "magnetic_order": "antiferromagnetic", "net_spin_moment_μB_per_formula_unit": 0.0, "largest_atomic_spin_moment_μB": 2.6}, "measured": ["Measured at an unlisted temperature: a = 5.959 Å (Buschow et al., Journal of Magnetism and Magnetic Materials 38, 1, 1983; COD 1523356). The relaxed volume is 5.9% larger."], "notes_on_the_results": {"notes": ["Relaxed Fe₂VSn: space group Fm-3m, 4 atoms in the primitive cell, 14.01 Å³ per atom, 8.34 g/cm³", "Neighbours: Fe has 4 Sn at 2.63 Å, 4 V at 2.63 Å and 6 Fe at 3.04 Å. V has 8 Fe at 2.63 Å and 6 Sn at 3.04 Å. Sn has 8 Fe at 2.63 Å and 6 V at 3.04 Å.", "Formation energy: 0.067 eV per atom, from ferromagnetic bcc Fe (space group Im-3m), bcc V (space group Im-3m) and grey Sn (space group Fd-3m).", "Magnetism: antiferromagnetic, with no net moment. Spins are opposed in 1/3 of the Fe–Fe pairs at 3.04 Å and in 2/3 at 4.29 Å. The spins form alternating (100) layers, 3.0 Å apart. The moments within atomic spheres, whose radii are about 0.4 of each atom's shortest bond and so grow with it, are Fe ±2.60 μB. This order is the lowest that a search in r²SCAN found from nine collinear starts.", "This order strains the crystal by up to 0.8%, which is averaged out in the structure above.", "r²SCAN had relaxed the crystal to 13.75 Å³ per atom.", "Band gap (r²SCANh): none, so it is a metal."]}, "run_times": {"this_calculation": ["r²SCAN single point, 2 runs (spin-polarised): 8 s (4 atoms, 6×6×6 k-mesh) and 10 s (8 atoms, 256 k-points, light settings) on 4 vCPUs.", "r²SCAN relaxation (4 atoms, 9×9×9 k-mesh, spin-polarised, 5 steps): 6 s on 4 vCPUs (AMD EPYC).", "r²SCAN relaxation, 3 runs (spin-polarised): from 8 s (4 atoms, 16×16×16 k-mesh, 5 steps) to 10 s (8 atoms, 360 k-points, 5 steps) on 16 vCPUs, summing to 27 s.", "r²SCAN single point, 12 runs: from 4 s (4 atoms, 8×8×8 k-mesh, spin-polarised, light settings) to 29 s (8 atoms, 768 k-points, spin-polarised) on 4 vCPUs, summing to 2.3 min.", "r²SCANh single point, 4 runs (spin-polarised): from 81 s (4 atoms, 432 k-points) to 4.3 min (8 atoms, 216 k-points) on 16 vCPUs, summing to 10 min.", "r²SCANh relaxation (8 atoms, 216 k-points, spin-polarised, 3 steps): 6.5 min on 16 vCPUs (AMD EPYC).", "Together these used 4.8 vCPU-hours."]}}